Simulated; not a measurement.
{"formula": "UTiBr6", "space_group": "C2/m", "property": "electric field gradients and quadrupole couplings", "method": {"name": "r²SCAN+U+rVV10 (U = 1.4 eV on Ti)", "program": "dft", "known_error": "In our tests on 74 crystals, none a known magnet or with a U, 83 quadrupole couplings lay typically 10% from the measured ones, but small ones can be far off, and in four salts with nearly degenerate d orbitals Fe's Mössbauer splittings were mostly 1.6 to 3 times too large."}, "notes": ["The gradients are for atoms at rest. Vzz is the tensor's principal value of largest size. A coupling is the size of eQVzz/h, for the isotope's tabulated quadrupole moment Q (Stone, IAEA, INDC(NDS)-0833, 2021). A site's number counts its element's sites in the structure's order.", "Spin–orbit coupling is left out, which can move the gradients at and beside U. In our tests it moved some heavy elements' by next to nothing, and Bi's in Bi₂Se₃ by over half.", "The gradients are those of the magnetic state, whose order, uneven filling of the orbitals or slight distortion can give a site a gradient or an asymmetry that the structure's symmetry forbids. Where it makes a site's atoms differ, the largest is given. An NQR line leaves out the hyperfine field of that order, which would split it.", "The remaining notes are on the crystal's structure and ground state.", "A partly filled 5f shell has several states in r²SCAN, and a calculation can end in one that is up to 0.1 eV per atom above the lowest, with another gap and another ranking of the magnetic orders.", "The ground state's moments on uranium are the spins alone, without the orbital moments that spin–orbit coupling brings. The real moments on uranium, and their order, may be quite different, or they may vanish.", "r²SCAN puts the filled 5f levels of uranium too high and the empty ones too low, so the real gap may be much wider than r²SCAN's, as it was by 1.5 to 2 eV in our tests of three dioxides.", "r²SCAN+U+rVV10 can choose the wrong magnetic order, or give one to a crystal that really has none."], "caution": "The crystal's structure or ground state is in some doubt; see the notes after the results.", "values": {"sites": {"U": {"Vzz_1e21_V_per_m2": null}, "Ti": {"Vzz_1e21_V_per_m2": -6.15, "asymmetry": 0.11, "isotope": "49Ti", "quadrupole_coupling_size_MHz": 36.7, "highest_NQR_line_MHz": 7.86}, "Br1": {"Vzz_1e21_V_per_m2": 19.7, "asymmetry": 0.03, "Vzz_axis": "along its bonds to Ti and U", "isotope": "79Br", "quadrupole_coupling_size_MHz": 147, "highest_NQR_line_MHz": 73.7}, "Br2": {"Vzz_1e21_V_per_m2": -12.6, "asymmetry": 0.35, "Vzz_axis": "at 90° to its shortest bond (to Ti)", "isotope": "79Br", "quadrupole_coupling_size_MHz": 94.2, "highest_NQR_line_MHz": 48.1}}}, "structure": {"cell": {"a": 6.732, "b": 11.715, "c": 6.725, "beta": 109.16}, "sites": [["U", "2a", 0, 0, 0], ["Ti", "2d", 0, 0.5, 0.5], ["Br", "4i", 0.2547, 0, 0.7426], ["Br", "8j", 0.2363, 0.3366, 0.7388]], "relaxed_in": "r²SCAN+U+rVV10 (U = 1.4 eV on Ti)", "starting_structure": "a calculated one from the Alexandria database"}, "ground_state": {"method": "r²SCAN+U+rVV10", "program": "dft", "energy_above_hull_meV_per_atom": 72, "magnetic_order": "antiferromagnetic"}, "notes_on_the_results": {"notes": ["In 10²¹ V/m², Vzz comes out as +6.56 (asymmetry 0.57) at U. That isn't given as a value, since the f shell may be partly filled, and this calculation can't be relied on for which of its orbitals are filled.", "By Löwdin's projections, Br1's p orbital along the axis of Vzz holds 1.68 electrons, and the two across it 1.86 each on average; Br2's p orbital along the axis of Vzz holds 1.84 electrons, and the two across it 1.73 each on average. These counts move charge from anions to cations, so they compare only between sites with like neighbours, and to about 0.03 electron. In our tests an imbalance of under 0.2 electron followed the gradient poorly.", "The remaining notes are on the crystal's structure and ground state.", "The electrons with a U may settle in several states, and this is the lowest that a search found in this cell."]}, "run_times": {"this_property": ["r²SCAN+U+rVV10 single point with electric field gradients (16 atoms, 90 k-points, spin-polarised): 12 min on 16 vCPUs (Intel Xeon).", "r²SCAN+U+rVV10 single point (16 atoms, 90 k-points, spin-polarised): 11 min on 16 vCPUs (Intel Xeon).", "Together these used 6.1 vCPU-hours."]}}